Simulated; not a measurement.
{"formula": "La2Ni3RuSb4", "space_group": "P-4m2", "property": "Mössbauer parameters", "of": {"nucleus": "99Ru"}, "method": {"name": "r²SCAN", "program": "dft", "known_error": "In our tests its isomer shifts missed 11 measured ones by 0.06 mm/s on average, of a range of 1.9."}, "notes": ["The parameters are for atoms at rest. Velocities are for the γ ray of 89.4 keV. The coupling is eQVzz, for the excited level's tabulated quadrupole moment Q of +231 mb (Stone, IAEA, INDC(NDS)-0833, 2021).", "The hyperfine field rests on the calculated magnetic order, leaves out its orbital and dipolar parts, which can be as large, and isn't given as a value. In our tests on two oxides, with parallel spins, it was 0.9 and 2.9 times the measured one.", "The isomer shift is against Ru metal, from the density at the nucleus by a straight line that is fitted to the measured shifts of 11 sites. Four of those are complex ions, which we calculated in salts of our own choice. We haven't compared this nucleus's calculated couplings with measured ones.", "Spin–orbit coupling is left out, which can move the gradients at and beside Sb. In our tests it moved some heavy elements' by next to nothing, and Bi's in Bi₂Se₃ by over half.", "The gradients are those of the magnetic state, whose order, uneven filling of the orbitals or slight distortion can give a site a gradient or an asymmetry that the structure's symmetry forbids.", "The remaining notes are on the crystal's structure and ground state.", "The magnetic orders were compared without spin–orbit coupling, which is strong on Ru, and can change which is lowest.", "r²SCAN can give a metal moments that are too large, or that the real one lacks, and can choose the wrong order."], "caution": "The crystal's structure or ground state is in some doubt; see the notes after the results.", "structure": {"cell": {"a": 4.503, "c": 10.184}, "sites": [["La", "2g", 0, 0.5, 0.2443], ["Ni", "1a", 0, 0, 0], ["Ni", "2g", 0, 0.5, 0.6181], ["Ru", "1b", 0.5, 0.5, 0], ["Sb", "1c", 0.5, 0.5, 0.5], ["Sb", "1d", 0, 0, 0.5], ["Sb", "2g", 0, 0.5, 0.8666]], "relaxed_in": "r²SCAN", "starting_structure": "a calculated one from the Alexandria database"}, "values": {"sites": {"Ru": {"isomer_shift_mm_per_s": -0.59, "quadrupole_coupling_mm_per_s": -0.51, "Vzz_1e21_V_per_m2": -6.55, "asymmetry": 0, "Vzz_axis": "along c", "contact_hyperfine_field_T": null}}}, "ground_state": {"method": "r²SCAN", "program": "dft", "energy_above_hull_meV_per_atom": 46, "magnetic_order": "ferromagnetic", "kind_of_order_is_decided_in_this_method": false}, "notes_on_the_results": {"notes": ["At Ru the calculation gives a contact hyperfine field of −4.8 T, counted as positive along the crystal's net spin moment.", "By Löwdin's projections, Ru's d orbitals hold 7.60 electrons, and dxy + dx²−y² − (dxz + dyz)/2 − dz² is −0.14, with z along the axis of Vzz. These counts move charge from anions to cations, so they compare only between sites with like neighbours, and to about 0.03 electron. A positive imbalance makes Vzz more positive, but uneven p orbitals, which aren't counted, often outweigh it.", "The remaining notes are on the crystal's structure and ground state.", "The magnetic order is undecided, since the lowest states are too close to rank with confidence."]}, "run_times": {"this_property": ["r²SCAN single point with electric field gradients, 2 runs (10 atoms, spin-polarised): 1.9 min (968 k-points) and 4.3 min (1,960 k-points) on 16 vCPUs (Intel Xeon).", "r²SCAN single point (10 atoms, 512 k-points, spin-polarised): 88 s on 16 vCPUs (Intel Xeon).", "Together these used 2.0 vCPU-hours."]}}